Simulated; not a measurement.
{"material": "amorphous SiO₂/largely crystalline HfO₂ with an oxide layer of 50% U and 50% Zr", "family": "dipole layers between amorphous silica and largely crystalline hafnia", "design": {"dopant": "U", "codopant": "Zr", "share": 50}, "added_cations_1e14_per_cm2": {"U": 3.63, "Zr": 3.63}, "method": "Learned potentials made this structure. NEP89 quenched the two films, and PET-MAD relaxed them, and then, with every mass set to 25 u, melted the middle of the stack at 5000 K, held it at 3200 K for 4.5 ps, cooled it to 1400 K in 9 ps and then to 100 K, and relaxed it. r²SCAN at 500 eV (PAW, Γ point, dipole correction) then relaxed it for up to 12 steps, towards 0.12 eV/Å. Atoms tagged 0 stayed where the potentials put them, and those tagged 2 moved as one body. The undoped stacks' and crystalline oxides' values were calculated beforehand in the DFT code, with the same PAW files. A threshold shift is the vacuum step of a blank, which is the same stack with a layer of HfO₂, less this stack's.", "check_against_measurements": "This method missed its check: for six elements, differences between mean shifts were 0.32 V off, where 0.25 was allowed and predicting no change gives 0.44. That supports a large change's direction, and not its size. The other quantities are unchecked. No measured shift was compared for U. No measured shift was compared for Zr.", "limits": "There is no silicon channel, gate metal or fixed charge, and the layer was put at the interface by hand. The potentials have no explicit long-range electrostatics. PET-MAD's energies favour large dipoles more than r²SCAN's do, so it probably exaggerates differences between layers. The slab's free faces can set its gap. The melt's height is fixed by an assumed volume for each oxide, which the added thickness mostly repeats.", "note": "This is one small glass. Its step scatters from glass to glass by 0.6 to 1.2 V, depending on the layer, so only the mean of many is a prediction. A state's shares are as the DFT code divides it among the atoms, and another division would give other shares.", "zero_of_the_shifts": "The blank only adds HfO₂ to HfO₂, which should shift nothing, yet its vacuum step lies 0.26 ± 0.05 V from that of the stack with no layer, for an unknown cause. So the zero of these shifts is unsure by about that much, and those from the blank were mostly more negative than the measured ones. This layer's mean shift is negative from the blank and positive from the stack with no layer, so the calculation doesn't show which way it moves a threshold.", "threshold_shift_of_all_cells_V": {"mean": -0.184, "standard_error": 0.067, "cells": 123, "mean_from_the_stack_with_no_layer": 0.084}, "r2SCAN": {"vacuum_step_hafnia_less_silica_eV": -0.574, "slab_gap_eV": 1.051, "highest_filled_state_shares": {"O": 0.95, "Si": 0.0, "Hf": 0.04, "U": 0.0, "Zr": 0.0}, "lowest_empty_state_shares": {"O": 0.1, "Si": 0.0, "Hf": 0.0, "U": 0.9, "Zr": 0.0}, "threshold_shift_V": -1.332, "largest_force_left_eV_per_angstrom": 0.11, "dopants": {"U": {"effective_coordination_number": 4.33, "oxygen_bond_angstrom": 1.988, "share_of_its_oxygens_on_Si": 0.2, "share_of_its_oxygens_on_Hf": 0.5}, "Zr": {"effective_coordination_number": 5.14, "oxygen_bond_angstrom": 2.078, "share_of_its_oxygens_on_Si": 0.21, "share_of_its_oxygens_on_Hf": 0.68}}, "Si_O_Si_bridges": 43, "oxygens_on_one_Si": 10, "O_O_bonds": 0}, "structure_from_the_learned_potentials": {"cell_angstrom": [10.5, 10.5, 30.0], "elements": "O O O O O Si O Si O O O O Si O Si O Si O Si O O O O Si O Si Si Si O Si O O O Si O Si Si O Si Si O O Si O O Si O Si O O O O O O O Si Si O O O O Si O O O O O O Si O O Si O Hf O O O O Hf Hf O O Hf O O Hf O O Hf O Hf O O O O O Hf O Hf O O O O O O O Hf O O O Hf Hf Hf O O Hf O Hf Hf O O O Hf Hf Hf O O O O O O Hf Hf Hf O O Hf O O O O O O Hf O U O O U O U Zr O O O O O O O Zr O O O O O O Zr O O O U Zr", "tags": "0001011101010110011000000001011011100000001011011100110001011111101111011222212112112211212122221211222212212112211212122211112221121112111112121111111111111111111111111111", "positions_angstrom": [[1.98, 3.914, 7.961], [7.871, 2.614, 8.079], [5.545, 5.747, 6.583], [5.18, 8.168, 10.438], [4.013, 0.08, 6.003], [3.75, 5.557, 12.032], [4.433, 4.964, 10.693], [0.856, 4.73, 11.588], [9.98, 6.447, 5.201], [6.284, 5.658, 17.228], [4.756, 4.007, 8.35], [3.05, 2.863, 10.36], [0.583, 4.335, 8.69], [7.315, 9.418, 9.881], [3.935, 8.546, 11.391], [0.914, 9.46, 8.94], [7.845, 2.907, 6.464], [2.253, 4.986, 12.377], [2.091, 10.385, 9.531], [8.814, 4.104, 5.943], [8.344, 1.584, 5.628], [6.611, 7.559, 8.26], [1.002, 4.284, 5.547], [5.262, 9.753, 6.619], [1.362, 9.98, 6.427], [8.335, 0.04, 6.151], [10.143, 5.045, 6.042], [6.665, 2.012, 11.42], [5.351, 8.254, 5.995], [6.388, 4.6, 13.186], [1.101, 9.686, 18.616], [2.798, 0.661, 8.254], [9.965, 5.451, 12.071], [8.061, 8.65, 11.118], [1.385, 8.639, 13.459], [9.176, 7.733, 5.84], [5.084, 4.227, 6.781], [10.095, 8.07, 7.136], [2.203, 3.553, 6.373], [0.196, 9.522, 7.492], [6.27, 3.27, 6.213], [4.989, 9.603, 8.206], [1.992, 2.164, 11.392], [9.394, 0.018, 7.406], [8.133, 2.09, 10.653], [4.441, 3.556, 9.875], [2.123, 1.965, 6.068], [2.518, 7.202, 17.576], [6.355, 0.603, 12.104], [7.003, 8.452, 12.398], [6.756, 10.362, 6.49], [8.835, 9.25, 5.222], [4.195, 9.288, 12.835], [5.206, 0.459, 14.953], [10.26, 2.956, 8.863], [2.582, 0.539, 6.655], [6.294, 7.138, 6.713], [3.392, 7.111, 11.883], [7.734, 7.048, 6.032], [7.292, 1.544, 16.557], [8.491, 4.552, 9.989], [8.578, 5.662, 11.169], [7.473, 5.496, 12.35], [3.515, 5.986, 17.037], [1.435, 0.903, 10.58], [10.331, 5.324, 7.644], [5.604, 2.514, 10.291], [0.958, 5.16, 10.027], [8.687, 2.999, 9.424], [4.875, 5.218, 13.182], [3.7, 4.014, 5.965], [6.003, 8.742, 9.181], [2.656, 2.787, 15.551], [1.886, 7.444, 23.271], [5.384, 0.761, 24.799], [0.136, 1.075, 22.972], [5.383, 3.568, 24.737], [1.135, 4.243, 17.366], [8.887, 2.194, 23.266], [7.051, 3.398, 20.618], [5.02, 0.912, 18.092], [1.884, 0.762, 24.794], [3.694, 1.49, 19.727], [3.635, 10.176, 20.274], [5.388, 8.821, 24.745], [5.387, 7.445, 23.276], [2.017, 7.861, 16.201], [9.011, 7.32, 21.158], [3.637, 10.11, 24.37], [6.705, 8.216, 18.522], [0.138, 10.112, 24.369], [9.81, 4.751, 19.656], [3.636, 1.076, 22.979], [8.886, 6.009, 24.796], [5.381, 6.008, 24.799], [7.14, 8.853, 22.794], [10.004, 5.239, 17.679], [0.136, 6.328, 22.977], [3.684, 8.201, 20.488], [0.132, 1.734, 16.162], [1.884, 6.008, 24.792], [3.636, 6.328, 22.976], [1.882, 3.568, 24.732], [7.135, 6.329, 22.984], [0.656, 3.124, 11.632], [3.629, 3.598, 22.782], [0.133, 4.857, 24.361], [1.425, 4.924, 20.838], [0.136, 8.848, 22.791], [0.092, 0.698, 13.717], [1.096, 2.383, 14.355], [3.632, 4.858, 24.363], [5.385, 2.194, 23.27], [6.856, 5.29, 20.291], [2.474, 1.939, 12.899], [7.137, 10.111, 24.375], [7.142, 8.206, 15.966], [1.885, 2.193, 23.263], [6.801, 3.851, 16.723], [1.889, 8.819, 24.74], [8.884, 3.57, 24.735], [0.131, 3.599, 22.778], [3.352, 4.501, 20.847], [7.248, 7.185, 20.195], [0.191, 3.124, 20.518], [8.93, 10.096, 17.993], [7.134, 3.602, 22.784], [7.136, 1.079, 22.985], [8.888, 8.82, 24.748], [2.612, 1.582, 17.945], [3.684, 8.119, 18.312], [7.134, 4.859, 24.368], [0.262, 6.599, 20.351], [2.849, 8.888, 14.752], [5.223, 2.552, 20.987], [8.891, 0.762, 24.796], [3.966, 1.321, 16.338], [1.246, 6.718, 18.491], [7.081, 0.475, 20.017], [1.819, 7.634, 21.117], [8.79, 4.239, 16.471], [3.644, 8.852, 22.789], [2.478, 0.075, 15.676], [8.887, 7.448, 23.276], [6.517, 3.11, 12.622], [7.201, 0.812, 18.263], [10.157, 9.334, 15.902], [9.758, 6.559, 16.139], [9.96, 9.325, 13.751], [9.277, 7.438, 13.821], [6.171, 9.691, 13.781], [3.048, 4.038, 17.23], [8.452, 7.146, 10.594], [0.049, 4.089, 14.281], [5.553, 7.773, 21.136], [3.674, 3.625, 19.096], [7.109, 3.063, 18.623], [10.477, 1.899, 18.98], [7.081, 4.66, 14.661], [5.506, 7.444, 17.022], [3.868, 6.159, 20.129], [9.122, 6.981, 18.665], [4.911, 3.168, 16.486], [2.112, 2.348, 20.978], [9.344, 9.408, 11.685], [4.688, 8.211, 15.27], [8.789, 8.267, 17.059], [3.012, 9.423, 10.428], [7.997, 10.201, 14.248], [8.833, 2.558, 21.138], [0.573, 0.488, 17.493], [9.16, 5.446, 14.57]]}, "structure_after_r2SCAN": {"cell_angstrom": [10.5, 10.5, 30.0], "elements": "O O O O O Si O Si O O O O Si O Si O Si O Si O O O O Si O Si Si Si O Si O O O Si O Si Si O Si Si O O Si O O Si O Si O O O O O O O Si Si O O O O Si O O O O O O Si O O Si O Hf O O O O Hf Hf O O Hf O O Hf O O Hf O Hf O O O O O Hf O Hf O O O O O O O Hf O O O Hf Hf Hf O O Hf O Hf Hf O O O Hf Hf Hf O O O O O O Hf Hf Hf O O Hf O O O O O O Hf O U O O U O U Zr O O O O O O O Zr O O O O O O Zr O O O U Zr", "tags": "0001011101010110011000000001011011100000001011011100110001011111101111011222212112112211212122221211222212212112211212122211112221121112111112121111111111111111111111111111", "positions_angstrom": [[1.98, 3.914, 7.961], [7.871, 2.614, 8.079], [5.545, 5.747, 6.583], [5.285, 8.23, 10.445], [4.013, 0.08, 6.003], [3.816, 5.704, 12.028], [4.403, 5.115, 10.646], [0.858, 4.793, 11.643], [9.98, 6.447, 5.201], [6.674, 6.167, 16.958], [4.756, 4.007, 8.35], [3.081, 2.938, 10.261], [0.583, 4.335, 8.69], [7.385, 9.508, 9.75], [4.051, 8.671, 11.377], [0.914, 9.46, 8.94], [7.845, 2.907, 6.464], [2.297, 5.166, 12.32], [2.103, 10.384, 9.527], [8.814, 4.104, 5.943], [8.344, 1.584, 5.628], [6.611, 7.559, 8.26], [1.002, 4.284, 5.547], [5.262, 9.753, 6.619], [1.362, 9.98, 6.427], [8.335, 0.04, 6.151], [10.143, 5.045, 6.042], [6.763, 2.227, 11.472], [5.351, 8.254, 5.995], [6.535, 4.858, 13.02], [1.567, 10.258, 18.389], [2.798, 0.661, 8.254], [9.853, 5.454, 11.968], [8.266, 8.817, 10.946], [1.73, 9.184, 13.214], [9.176, 7.733, 5.84], [5.084, 4.227, 6.781], [10.095, 8.07, 7.136], [2.203, 3.553, 6.373], [0.196, 9.522, 7.492], [6.27, 3.27, 6.213], [4.989, 9.603, 8.206], [2.139, 2.204, 11.348], [9.394, 0.018, 7.406], [8.207, 2.285, 10.687], [4.468, 3.679, 9.889], [2.123, 1.965, 6.068], [2.907, 7.798, 17.307], [6.471, 0.774, 12.064], [7.285, 8.606, 12.277], [6.756, 10.362, 6.49], [8.835, 9.25, 5.222], [4.436, 9.551, 12.69], [5.506, 0.694, 14.833], [10.26, 2.956, 8.863], [2.582, 0.539, 6.655], [6.294, 7.138, 6.713], [3.533, 7.277, 11.995], [7.734, 7.048, 6.032], [7.696, 2.108, 16.234], [8.531, 4.691, 9.753], [8.576, 5.806, 10.928], [7.244, 5.691, 11.824], [3.903, 6.574, 16.79], [1.516, 0.935, 10.596], [10.331, 5.324, 7.644], [5.663, 2.725, 10.397], [0.944, 5.125, 10.051], [8.698, 3.088, 9.376], [4.964, 5.313, 13.146], [3.7, 4.014, 5.965], [6.055, 8.781, 9.156], [3.025, 3.32, 15.231], [2.475, 8.19, 22.933], [5.972, 1.508, 24.461], [0.724, 1.821, 22.635], [5.971, 4.315, 24.399], [1.551, 4.871, 17.099], [9.475, 2.94, 22.928], [7.632, 4.099, 20.304], [5.488, 1.535, 17.788], [2.472, 1.508, 24.456], [4.212, 2.158, 19.433], [4.143, 10.832, 19.907], [5.976, 9.568, 24.407], [5.976, 8.192, 22.938], [2.344, 8.423, 15.949], [9.579, 8.014, 20.821], [4.225, 10.856, 24.032], [7.152, 8.858, 18.119], [0.726, 10.858, 24.031], [10.334, 5.411, 19.42], [4.224, 1.822, 22.641], [9.475, 6.755, 24.458], [5.97, 6.754, 24.461], [7.728, 9.6, 22.456], [10.419, 5.86, 17.44], [0.724, 7.074, 22.639], [4.254, 8.876, 20.174], [0.488, 2.268, 15.942], [2.473, 6.754, 24.454], [4.224, 7.075, 22.638], [2.471, 4.315, 24.394], [7.724, 7.076, 22.646], [0.828, 3.168, 11.767], [4.218, 4.344, 22.444], [0.722, 5.604, 24.023], [2.04, 5.568, 20.513], [0.724, 9.595, 22.453], [0.337, 1.112, 13.493], [1.426, 2.786, 14.134], [4.22, 5.604, 24.025], [5.973, 2.94, 22.932], [7.438, 5.98, 19.95], [2.806, 2.033, 12.785], [7.726, 10.858, 24.037], [7.44, 8.633, 15.559], [2.473, 2.94, 22.925], [7.21, 4.376, 16.432], [2.478, 9.566, 24.402], [9.473, 4.316, 24.397], [0.719, 4.346, 22.44], [3.981, 5.169, 20.476], [7.821, 7.874, 19.859], [0.764, 3.791, 20.228], [9.371, 10.659, 17.646], [7.722, 4.349, 22.446], [7.724, 1.825, 22.647], [9.476, 9.567, 24.41], [3.075, 2.204, 17.661], [4.083, 8.742, 17.994], [7.722, 5.605, 24.03], [0.847, 7.229, 20.145], [3.172, 9.474, 14.52], [5.766, 3.306, 20.641], [9.479, 1.509, 24.458], [4.372, 1.879, 16.045], [1.646, 7.331, 18.234], [7.542, 1.078, 19.715], [2.403, 8.298, 20.793], [9.196, 4.814, 16.225], [4.233, 9.598, 22.451], [2.789, 0.652, 15.496], [9.476, 8.194, 22.938], [6.705, 3.282, 12.716], [7.635, 1.384, 17.953], [10.47, 9.795, 15.523], [10.126, 7.121, 15.876], [10.263, 9.74, 13.433], [9.7, 7.787, 13.474], [6.492, 9.873, 13.685], [3.451, 4.6, 16.872], [8.707, 7.319, 10.43], [0.444, 4.556, 14.045], [6.132, 8.495, 20.79], [4.17, 4.268, 18.715], [7.612, 3.63, 18.319], [11.013, 2.49, 18.718], [7.447, 5.16, 14.347], [5.841, 7.924, 16.784], [4.493, 6.83, 19.775], [9.458, 7.591, 18.328], [5.319, 3.713, 16.11], [2.684, 3.016, 20.662], [9.52, 9.701, 11.396], [4.966, 8.589, 15.034], [9.1, 8.798, 16.723], [3.058, 9.42, 10.377], [8.271, 10.595, 13.975], [9.403, 3.239, 20.81], [1.031, 1.048, 17.27], [9.537, 5.894, 14.361]]}, "run_times": ["melt and quench of 2 cells with the learned potential PET-MAD, 64 runs (172 atoms): 4,223 to 6,069 s each on 4 vCPUs (AMD EPYC).", "r²SCAN relaxation, 127 runs (172 atoms): 439 to 5,403 s each on 16 vCPUs (AMD EPYC, Intel Xeon).", "HSE06 single point, 4 runs (172 atoms): 706 to 1,193 s each on 16 vCPUs (AMD EPYC, Intel Xeon)."]}